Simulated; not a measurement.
{"step": "SiCl(CH3)2* → SiClCH3* + CH3*", "face": "Mo(110)", "about": "Part of a network of reactions for the thermal atomic layer deposition of Mo on itself. The slab was cut from the crystal at rev-vdW-DF2's lattice (a = 3.149 Å), and is 6.7 Å thick, with its lowest 50% of atoms held. In rev-vdW-DF2's tests of this slab with Cl, CO and an adatom, a finer k-mesh than the energies' moved an energy of adsorption by up to 0.03 eV (1.5%), a wider cell (where the site was the same) by 0.02 eV (0.8%), and more held layers by 0.02 eV (0.9%), where the percentages are of those energies' mean size. ", "method": "Plane-wave PAW DFT in our DFT code. rev-vdW-DF2 made the structures and vibrations, from starts that learned potentials proposed, and r²SCAN+rVV10, optB88-vdW and RPBE are single points on those structures. optB88-vdW is close kin to rev-vdW-DF2, so their agreement shows little, and RPBE has no dispersion, so it binds large fragments too weakly. A star marks what is adsorbed. Each fragment is alone in its cell on a clean face, where a film that grows is crowded and rough. Energies are electronic, with no zero-point energy unless they say so. The slab is Mo64, with its lowest 32 atoms held, in a cell of 1.12 nm² by 25 Å, with a dipole correction. Its k-mesh is 2×2 shifted for structures and 3×3 for energies, which are extrapolated from a Gaussian smearing of 0.2 eV. Each energy had a search for lower electronic states. rev-vdW-DF2's also tested for a magnet, and the other methods have spin only where it found one. Wavenumbers are with the slab held still, so by the reduced mass the stretch of a bond to one of its atoms is too low, by up to about half where that atom is much the lighter. Reactants and products are each at their lowest found, and apart, from runs that aren't among those timed here. Atoms count as bonded within 1.22 times the sum of their covalent radii plus 0.1 Å, and hollows of different stacking aren't told apart.", "search": "The learned potential PET-MAD began 36 scans and 80 guesses with the bonds half made, and refined the lowest, which it also tried at 24 other places. Another learned potential climbed from 32 copies of the lowest tops. DFT tried 1 of the lowest paths, and a lower one may exist. Moves between sites and conformers are taken to be faster than the step. One calculator jumped between all these structures, which is the likely cause of any warning on its trajectory's energy.", "known_errors": ["Against 15 barriers of small molecules on Ru, Rh, Ir and NiAl, derived from measurements (three are those of functionals that match molecular beams, one of them RPBE), the mean absolute error was 0.41 eV (46% of the mean size) in rev-vdW-DF2, 0.50 (55%) in r²SCAN+rVV10, 0.35 (39%) in optB88-vdW and 0.16 (18%) in RPBE. On average rev-vdW-DF2 put the 7 from the gas 0.56 eV (77%) too low, the 5 splittings on the surface 0.29 eV (31%) too low and the 3 recombinations 0.28 eV (22%) too high. In rev-vdW-DF2, 29 differences between them of over 0.2 eV (0.87 on average) were 58% off, and 86% had the right sign. So rev-vdW-DF2 missed our pass mark (0.2 eV and 25%, with differences under 50% off and 85% right in sign). RPBE met it. Trends between faces are barely tested. No measured case had a halogen, a precursor or a large ligand, or was on Mo or a silicide.", "A random 162 steps were searched again on PET-MAD alone, about three times as hard and from another seed. In rev-vdW-DF2 its top was over 0.1 eV lower (about 14% of a typical barrier) in 24, and that much higher in 11. Only 10 of the lower ones were converged saddles that lead to the products, and those were at most 0.5 eV lower.", "As a test of the program alone, VASP made r²SCAN+rVV10 single points on the same structures for 1099 steps of smaller fragments without spin. Its barriers differed from our DFT code's by a mean 0.004 eV (0.6% of their mean size), and by at most 0.03."], "outcome": "On the lowest proposed path DFT couldn't converge this step's saddle, so the barrier is only an estimate, which may be too high or too low. The top is no stationary point: DFT relaxed it with its reacting coordinates held where PET-MAD's path was highest, and with springs on any other bond within the adsorbate that was about to part. ", "in_rev-vdW-DF2": {"apart": {"CH3*": "C to 3 Mo", "SiClCH3*": "C to 1 Mo; Si to 3 Mo"}, "at_the_top": {"bonds_to_the_slab_Å": {"C1–Mo(s)": [2.43], "Si5–Mo(s)": [2.51, 2.52, 2.9], "Cl10–Mo(s)": [2.56]}, "own_bonds_Å": {"C1–Si5": 2.26, "Si5–C6": 1.88, "Si5–Cl10": 2.3}, "bader_charge_e": -0.56, "bader_charges_e": {"C1": -0.48, "Si5": 1.2, "C6": -0.69, "Cl10": -0.69}, "work_function_eV": {"clean": 4.84, "with_it": 4.36}, "d_band_centre_of_the_bonded_atoms_when_clean_eV": -0.21, "largest_move_of_a_slab_atom_Å": 0.09, "wavenumbers_cm-1": "275i 39 66 103 119 149 157 181 190 211 265 304 357 577 668 675 759 765 1201 1221 1306 1380 1392 1400 2666 2919 2944 3007 3028 3033", "structure_Å": "C1 0.00 0.00 2.38; H2 0.04 -0.79 3.15; H3 -1.09 -0.06 2.10; H4 0.12 0.98 2.87; Si5 2.14 -0.65 2.05; C6 2.66 -0.06 3.76; H7 2.73 1.04 3.74; H8 1.96 -0.37 4.54; H9 3.65 -0.47 3.98; Cl10 1.78 -2.85 2.62; Mo(s) 0.70 -0.09 0.06; Mo(s) 1.63 -2.71 0.07; Mo(s) 3.50 -0.09 0.01"}}, "notes": ["SiCl(CH3)2* has no energy, as it relaxed to Si(CH3)2* + Cl*."], "run_times": ["a search for a fragment's poses with the learned potential PET-MAD (74 atoms): 684 s on 16 vCPUs (Intel Xeon).", "a search for a step's saddles with the learned potential PET-MAD (74 atoms): 2,678 s on 16 vCPUs (Intel Xeon).", "rev-vdW-DF2 search for a saddle and its ends in our DFT code, with the learned potential PET-MAD choosing the steps, 2 runs (74 atoms): 779 to 1,114 s each on 16 vCPUs (AMD EPYC).", "rev-vdW-DF2 relaxation of a slab in our DFT code (64 atoms): 29 s on 16 vCPUs (AMD EPYC).", "rev-vdW-DF2 single point on a slab in our DFT code, with a search for lower electronic states, 3 runs (64 to 74 atoms): 20 to 427 s each on 16 vCPUs (AMD EPYC, Intel Xeon).", "r²SCAN+rVV10 single point on a slab in our DFT code, with a search for lower electronic states, 2 runs (64 to 74 atoms): 166 s each on 16 vCPUs (AMD EPYC).", "optB88-vdW single point on a slab in our DFT code, with a search for lower electronic states, 2 runs (64 to 74 atoms): 41 to 94 s each on 16 vCPUs (AMD EPYC, Intel Xeon).", "RPBE single point on a slab in our DFT code, with a search for lower electronic states, 2 runs (64 to 74 atoms): 45 to 163 s each on 16 vCPUs (AMD EPYC, Intel Xeon).", "searches for saddles and their ends with a learned potential, and not DFT (74 atoms): 19 s on one shared H100.", "rev-vdW-DF2 force constants of an adsorbate by finite differences in our DFT code, 2 runs (74 atoms): 436 to 1,507 s each on 16 vCPUs (AMD EPYC, Intel Xeon)."]}